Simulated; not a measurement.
{"formula": "NaMgInCl6", "space_group": "P-31c", "property": "refractive index and optical absorption", "method": {"name": "r²SCAN+rVV10 by independent particles, moved to HSE06's gap, without excitons, local fields, phonons or spin–orbit coupling", "program": "dft", "known_error": "In our tests on 54 crystals with direct gaps over 1.2 eV, it missed the refractive index measured below the gap by 3% on average, while Abbe numbers were about a quarter too high, and absorption near the edge was often only half the measured."}, "notes": ["The onsets rest on HSE06's gap, which is too narrow in such halides, and leave out excitons, which lower a real edge and so take back part of that error. In our tests on five, that gap lay from 1.5 eV under the measured edge of absorption to 0.3 above it.", "The remaining notes are on the crystal's structure and ground state.", "The gap of a halide in r²SCAN+rVV10 is typically 25 to 35% too narrow, by our tests."], "structure": {"cell": {"a": 6.422, "c": 12.085}, "sites": [["Na", "2b", 0, 0, 0], ["Mg", "2c", "1/3", "2/3", 0.25], ["In", "2d", "2/3", "1/3", 0.25], ["Cl", "12i", 0.0032, 0.3585, 0.1322]], "relaxed_in": "r²SCAN+rVV10", "starting_structure": "a calculated one from the Alexandria database"}, "values": {"refractive_index_at_long_wavelengths": 1.74, "electronic_permittivity": 3.01, "refractive_index_at_589_nm": 1.76, "refractive_index_at_589_nm_by_polarisation": {"across c": 1.77, "along c": 1.75}, "birefringence_at_long_wavelengths": 0.019, "birefringence_at_589_nm": 0.021, "abbe_number": 41, "onset_of_direct_absorption_at_1_per_μm_eV": 5.26, "onset_above_band_gap_eV": 0.06, "onset_of_direct_absorption_at_10_per_μm_eV": 5.52, "direct_absorption_at_589_nm_per_μm": 0, "efficiency_of_an_ideal_solar_cell_0.5_μm_thick_by_direct_absorption_percent": 0.0}, "ground_state": {"method": "r²SCAN+rVV10", "program": "dft", "energy_above_hull_meV_per_atom": 0, "magnetic_order": "none"}, "notes_on_the_results": {"notes": ["Every transition is moved up by 0.82 eV, which makes the least direct gap 5.21 eV, as in HSE06. That is also its band gap, to within 0.02 eV.", "The transition across r²SCAN+rVV10's least direct gap, at Γ, is allowed: its Kane energy 2|p|²/m is 1.07 eV, as a mean over polarisations (0.00 across c and 3.2 along c).", "Some polarisation reaches 1 per μm at 5.22 eV, and at 5.35 eV all of them do, a spread of 0.13 eV. By axis, it is first reached at 5.35 eV across c and 5.22 eV along c.", "Up to 12 eV, the mean ε₂, smoothed by 0.1 eV, has peaks of 1.3 at 6.8 eV, 2.8 at 8.0 eV and 5.9 at 9.6 eV."]}, "run_times": {"this_property": ["HSE06 single point with band energies (18 atoms, 18 k-points, bands at 5 k-points): 16 s on 16 vCPUs (AMD EPYC).", "r²SCAN+rVV10 single point with independent-particle optics (18 atoms, 48 k-points, 154 bands, k·p interpolation between the k-points): 34 s on 4 vCPUs (AMD EPYC).", "r²SCAN+rVV10 single point with independent-particle optics (18 atoms, 48 k-points, 1 k-point for the optics, 41 empty bands): 17 s on 4 vCPUs (AMD EPYC).", "Together these used 7.7 vCPU-minutes."]}}